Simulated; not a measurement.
{"formula": "Sr2Au2Bi", "space_group": "Cmmm", "property": "surface energy and work function", "of": {"face": "(0 1 0)", "terminations": ["Bi, with Sr at 1.95 Å beneath it as cut", "Sr, with Au at 1.14 Å beneath it as cut"]}, "method": {"name": "r²SCAN+rVV10 on a slab", "program": "dft", "known_error": "In our r²SCAN tests, work functions were 0.2 eV too low on average and up to 0.7 (37 faces of 16 crystals), and five elements' mean surface energies within 21% of measurement; compounds' are untested."}, "notes": ["The surface stress is rough: in our test on one face of a metal, it went from 0.8 to 1.9 N/m with the mesh and the thickness.", "The cut breaks 22.0 Sr–Bi (3.61 Å), 5.5 Au–Bi (3.09 Å) and 5.5 Sr–Sr (3.90 Å) bonds per nm², for the two new faces together.", "The slab's two sides differ, so its energy and stress are their means, and any pair of numbers is in the order of the terminations.", "The slab is bare and stoichiometric. A learned potential (PET-OMat) chose its cut and starting positions, from which r²SCAN+rVV10 relaxed it, with its middle held. A reconstruction may have been missed, and no other thickness was tried.", "The values leave out spin–orbit coupling."], "structure": {"cell": {"a": 4.697, "b": 15.349, "c": 3.868}, "sites": [["Sr", "4i", 0, 0.127, 0], ["Au", "4j", 0, 0.2985, 0.5], ["Bi", "2c", 0.5, 0, 0.5]], "relaxed_in": "r²SCAN+rVV10", "starting_structure": "a calculated one from the Open Quantum Materials Database", "slab": {"atoms": 20, "thickness_A": 15.3, "surface_cell": {"a": 4.7, "b": 7.74, "gamma": 90.0}}}, "values": {"mean_surface_energy_J_per_m2": 0.9, "work_function_eV": [4.51, 2.6], "mean_tensile_surface_stress_averaged_over_directions_N_per_m": 0.4, "outer_atoms_move_out_from_slab_middle_A": [{"Bi": -0.1}, {"Sr": -0.11}]}, "ground_state": {"method": "r²SCAN+rVV10", "program": "dft", "energy_above_hull_meV_per_atom": 11, "magnetic_order": "none"}, "notes_on_the_results": {"notes": ["Relaxing doubles the face's cell.", "Another cut of this face gives 0.8 J/m²."]}, "run_times": {"this_property": ["The learned potential PET-OMat, first guess at the structure, which DFT may not use (5 atoms): 7 s on 4 vCPUs (AMD EPYC).", "The learned potential PET-OMat, screening and relaxations of candidate slabs, 3 runs (at most 112 atoms): from 23 s (1 face) to 1.9 min (12 faces) on 16 vCPUs, summing to 2.8 min.", "r²SCAN+rVV10 relaxation in a fixed cell, 4 runs (cell with vacuum): from 23 s (15 atoms, 50 k-points, 5 steps) to 82 s (30 atoms, 32 k-points, 6 steps) on 16 vCPUs (AMD EPYC), summing to 2.9 min.", "r²SCAN+rVV10 single point, 8 runs: from 7 s (5 atoms, 1,470 k-points) to 86 s (30 atoms, 60 k-points, cell with vacuum) on 16 vCPUs (AMD EPYC), summing to 3.9 min.", "Together these used 2.5 vCPU-hours.", "These runs were for 4 cuts of its faces together."]}}